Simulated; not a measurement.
{"formula": "Ti4MnFe", "space_group": "P4/mmm", "property": "magnetic moments under pressure", "method": {"name": "r²SCAN, from cells of slightly less and more volume with the shape and atoms relaxed, at 0 K", "program": "dft", "known_error": "In our tests of r²SCAN on three strongly magnetic metals, the net moment's fall with pressure was within 12% of the measured one in two of them, but three times too small in YFe₂, and in 29 crystals whose d ln m/d ln V was 1 or more, another meta-GGA found no magnetic order in half, and typically differed by a factor of two in the rest."}, "notes": ["The remaining notes are on the crystal's structure and ground state.", "r²SCAN puts the magnetic metals Cr, Fe and Co too low in energy beside many of their compounds, so one that has been made can seem unstable, most of all where that element is among its competing phases.", "r²SCAN can give a metal moments that are too large, or that the real one lacks, and can choose the wrong order."], "structure": {"cell": {"a": 3.037, "c": 9.611}, "sites": [["Ti", "2g", 0, 0, 0.3519], ["Ti", "2h", 0.5, 0.5, 0.1454], ["Mn", "1a", 0, 0, 0], ["Fe", "1d", 0.5, 0.5, 0.5]], "relaxed_in": "r²SCAN", "starting_structure": "a calculated one from the Alexandria database"}, "values": {"log_moment_slope_with_log_volume": 2.99, "hydrostatic_bulk_modulus_GPa": 128}, "ground_state": {"method": "r²SCAN", "program": "dft", "energy_above_hull_meV_per_atom": 40, "magnetic_order": "ferrimagnetic"}, "notes_on_the_results": {"notes": ["With 2% less and more volume (steps of 0.02 in ln V), and the shape and atoms relaxed, in the same magnetic order, the pressure changes by +2.67 and −2.45 GPa, which is a bulk modulus of 128 GPa. Each 1% of volume changes a by 0.30% and c by 0.39%.", "The integral of the spin density's size, which is 1.05 μB per atom, changes by −5.81% when squeezed and by +6.16% when stretched, so d ln m/d ln V is 2.99. The net moment changes by −0.019 and +0.013 μB per formula unit."]}, "run_times": {"this_property": ["r²SCAN relaxation in a fixed cell, 5 runs (6 atoms, 972 k-points, spin-polarised): from 7 s to 39 s (both of those: 3 steps) on 16 vCPUs, summing to 92 s."]}}